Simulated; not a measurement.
{"formula": "MoRu3", "space_group": "P-6m2", "property": "electron–phonon coupling and superconductivity", "method": {"name": "Harmonic phonons and their coupling to the electrons by linear response in r²SCAN, without spin–orbit coupling, and then the isotropic Eliashberg equations, with an assumed μ* of 0.13, the conventional value (arXiv:cond-mat/9604124), which we take at the phonons' root mean square energy", "program": "dft", "known_error": "In our tests on 39 superconductors it gave 0.3 to 5.5 times the measured transition temperature, and typically 1.3 times, on 20 its λ was typically 1.5 times the value inferred from experiment, and a few metals that hardly superconduct, or don't, got transitions of up to 12 K."}, "notes": ["The mesh of phonons stands for a supercell 14 Å wide. The electrons' smearing of 0.4 eV, with which the phonons were calculated, can hide a weak charge-density wave.", "Our own script gets the gap at 0 K, which is Δ and not 2Δ, from the isotropic transition by Mitrović's fit, the coherence length from that gap, and the penetration depth from λ and the plasma energy, as means over directions for a crystal without defects."], "caution": "The crystal's structure or ground state is in some doubt; see the notes after the results.", "values": {"electron_phonon_coupling_lambda": 0.82, "lambda_by_the_element_that_moves": {"Mo": 0.25, "Ru": 0.57}, "three_lowest_branches_share_of_lambda_percent": 39, "most_strongly_coupled_share_of_the_zone_that_gives_half_of_lambda_percent": 43, "superconducting_temperature_K": 8.6, "superconducting_temperature_at_other_mu_star_K": {"0.10": 11, "0.16": 6.6}, "superconducting_temperature_anisotropic_K": 8.9, "superconducting_temperature_by_mcmillans_formula_K": 8.9, "superconducting_temperature_by_allen_and_dynes_formula_K": 9.2, "superconducting_gap_meV": 1.4, "gap_spread_percent": 32, "london_penetration_depth_nm": 38, "coherence_length_nm": 45, "sommerfeld_coefficient_with_phonon_enhancement_mJ_per_K2_per_mol_of_formula_units": 16, "states_of_both_spins_at_fermi_level_per_eV_per_atom": 0.96, "plasma_energy_eV": 7.1, "root_mean_square_fermi_speed_1e6_m_per_s": 0.53, "coupling_weighted_logarithmic_mean_phonon_energy_meV": 19, "coupling_weighted_root_mean_square_phonon_energy_meV": 21, "lambda_times_mean_square_phonon_energy_meV2": 360, "phonon_energy_below_which_half_of_lambda_lies_meV": 20, "highest_phonon_energy_meV": 34}, "structure": {"cell": {"a": 2.729, "c": 8.698}, "sites": [["Mo", "1a", 0, 0, 0], ["Ru", "1b", 0, 0, 0.5], ["Ru", "2h", "1/3", "2/3", 0.2559]], "relaxed_in": "r²SCAN", "starting_structure": "an ordered model of a disordered alloy, made by putting other elements into a structure from the Materials Project or the Crystallography Open Database and relaxing it with the learned potential PET-OMat"}, "ground_state": {"method": "r²SCAN", "program": "dft", "energy_above_hull_meV_per_atom": 108, "magnetic_order": "none"}, "notes_on_the_results": {"notes": ["The anisotropic transition temperature is from equations that let the gap vary over the Fermi surface, and follow the density of states away from the Fermi level. At a quarter of that temperature, the middle 90% of the states at the Fermi level have gaps of 1.13 to 1.58 meV, a spread of 32% of their mean.", "With an eighth of the points on the mesh for the Fermi surface, λ comes out 3% lower, and the transition 0.6 K lower. The full mesh's density of states is within 3% of the converged one. The phonons' own mesh wasn't refined. The phonons were calculated directly at only some of the wavevectors that would double the primitive cell, so an instability there could be missed. They are only interpolated at q = (0.5, 0, 0) and q = (0.5, 0, 0.5) in the reciprocal axes of the cell that is given.", "The remaining notes are on the crystal's structure and ground state.", "The crystal lies 108 meV per atom above another structure of this formula, one from the Materials Project in space group P6_3/mmc."]}, "run_times": {"this_property": ["r²SCAN single point (4 atoms, 243 k-points): 5 s on 4 vCPUs (AMD EPYC).", "r²SCAN relaxation (4 atoms, 980 k-points, 5 steps): 10 s on 4 vCPUs (AMD EPYC).", "r²SCAN relaxation (4 atoms, 4,608 k-points, 4 steps): 8 s on 16 vCPUs (AMD EPYC).", "r²SCAN DFPT electron–phonon coupling with its ground state, Boltzmann resistivity and Eliashberg equations (4 atoms, 400 k-points, 50-point q-mesh, 10,800-point fine k- and q-mesh): 36 min on 16 vCPUs (AMD EPYC).", "Together these used 9.6 vCPU-hours."]}}